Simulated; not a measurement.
{"formula": "NiPdAu", "space_group": "P4/nmm", "property": "Mössbauer parameters", "of": {"nucleus": "197Au"}, "method": {"name": "r²SCAN", "program": "dft", "known_error": "Those of linear gold(I) were 11 to 38% too small, and those of square-planar gold(III) up to 1.9 mm/s off, most of all where the measured one is near zero. These runs use the DFT code's usual PAW data, as the ground state did."}, "notes": ["The hyperfine field rests on the calculated magnetic order, leaves out its orbital and dipolar parts, which can be as large, and isn't given as a value. It has hardly been tested at this nucleus, and may be several times off.", "Spin–orbit coupling is left out, which can move the gradients at and beside Au. In our tests it moved some heavy elements' by next to nothing, and Bi's in Bi₂Se₃ by over half.", "The gradients are those of the magnetic state, whose order, uneven filling of the orbitals or slight distortion can give a site a gradient or an asymmetry that the structure's symmetry forbids.", "The remaining notes are on the crystal's structure and ground state.", "r²SCAN can give a metal moments that are too large, or that the real one lacks, and can choose the wrong order."], "caution": "The crystal's structure or ground state is in some doubt; see the notes after the results.", "values": {"sites": {"Au": {"isomer_shift_mm_per_s": null, "quadrupole_splitting_mm_per_s": 0.28, "Vzz_1e21_V_per_m2": 2.63, "asymmetry": 0, "Vzz_axis": "along c", "contact_hyperfine_field_T": null}}}, "structure": {"origin_choice": 2, "cell": {"a": 2.8, "c": 11.014}, "sites": [["Ni", "2c", 0.25, 0.25, 0.061], ["Pd", "2c", 0.25, 0.25, 0.7877], ["Au", "2c", 0.25, 0.25, 0.4001]], "relaxed_in": "r²SCAN", "starting_structure": "a calculated one from the Alexandria database"}, "ground_state": {"method": "r²SCAN", "program": "dft", "energy_above_hull_meV_per_atom": 61, "magnetic_order": "ferromagnetic", "kind_of_order_is_decided_in_this_method": false}, "notes_on_the_results": {"notes": ["The parameters are for atoms at rest. Velocities are for the γ ray of 77.3 keV. The splitting has the sign of eQVzz, for the ground level's tabulated quadrupole moment Q of +547 mb (Stone, IAEA, INDC(NDS)-0833, 2021).", "At Au the isomer shift comes out as −0.03 mm/s.", "At Au the calculation gives a contact hyperfine field of −12.1 T, counted as positive along the crystal's net spin moment.", "By Löwdin's projections in the DFT code, Au's d orbitals hold 9.75 electrons, and dxy + dx²−y² − (dxz + dyz)/2 − dz² is −0.01, with z along the axis of Vzz. These counts move charge from anions to cations, so they compare only between sites with like neighbours, and to about 0.03 electron. A positive imbalance makes Vzz more positive, but uneven p orbitals, which aren't counted, often outweigh it.", "The isomer shift is against a source in Pt, from the density at the nucleus by a straight line that is fitted to the measured shifts of 12 sites. It misses those by nearly a fifth of their range, so the shift isn't given as a value.", "The remaining notes are on the crystal's structure and ground state.", "The magnetic order is undecided, since the lowest states are too close to rank with confidence."]}, "run_times": {"this_property": ["r²SCAN single point with electric field gradients (6 atoms, 4,410 k-points, spin-polarised): 51 s on 16 vCPUs (Intel Xeon).", "r²SCAN single point with electric field gradients on a coarser k-mesh as a check (6 atoms, 2,048 k-points, spin-polarised): 80 s on 4 vCPUs (Intel Xeon).", "r²SCAN single point (6 atoms, 1,296 k-points, spin-polarised): 2.1 min on 4 vCPUs (Intel Xeon).", "Together these used 27 vCPU-minutes."]}}